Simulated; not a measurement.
{"formula": "LiHg2GaCl4", "space_group": "Fddd", "property": "electric field gradients and quadrupole couplings", "method": {"name": "r²SCAN+rVV10", "program": "dft", "known_error": "These runs use's own PAW data, which differ from the ground state's."}, "notes": ["The gradients are for atoms at rest. Vzz is the tensor's principal value of largest size. A coupling is the size of eQVzz/h, for the isotope's tabulated quadrupole moment Q (Stone, IAEA, INDC(NDS)-0833, 2021).", "Spin–orbit coupling is left out, which can move the gradients at and beside Hg. In our tests it moved some heavy elements' by next to nothing, and Bi's in Bi₂Se₃ by over half.", "We haven't compared a gradient at Hg with measurement, so the known error doesn't cover it.", "The remaining notes are on the crystal's structure and ground state.", "The gap of a halide in r²SCAN+rVV10 is typically 25 to 35% too narrow, by our tests."], "caution": "The crystal's structure or ground state is in some doubt; see the notes after the results.", "values": {"sites": {"Li": {"Vzz_1e21_V_per_m2": -0.041, "asymmetry": 0.44, "isotope": "7Li", "quadrupole_coupling_size_MHz": 0.04, "highest_NQR_line_MHz": 0.021}, "Hg": {"Vzz_1e21_V_per_m2": 1.23, "asymmetry": 0.57, "Vzz_axis": "at 78° to its shortest bond (to Cl)", "isotope": "201Hg", "quadrupole_coupling_size_MHz": 11.5, "highest_NQR_line_MHz": 6.04}, "Ga": {"Vzz_1e21_V_per_m2": -3.08, "asymmetry": 0.69, "isotope": "69Ga", "quadrupole_coupling_size_MHz": 12.7, "highest_NQR_line_MHz": 6.84}, "Cl": {"Vzz_1e21_V_per_m2": 16.3, "asymmetry": 0.23, "isotope": "35Cl", "quadrupole_coupling_size_MHz": 32.1, "highest_NQR_line_MHz": 16.2}}}, "structure": {"origin_choice": 2, "cell": {"a": 6.221, "b": 11.563, "c": 25.459}, "sites": [["Li", "8a", 0.125, 0.125, 0.125], ["Hg", "16g", 0.125, 0.125, 0.286], ["Ga", "8b", 0.125, 0.125, 0.625], ["Cl", "32h", 0.0995, 0.2753, 0.8266]], "relaxed_in": "r²SCAN+rVV10", "starting_structure": "a calculated one from the Alexandria database"}, "ground_state": {"method": "r²SCAN+rVV10", "program": "dft", "energy_above_hull_meV_per_atom": 125, "magnetic_order": "none"}, "notes_on_the_results": {"notes": ["The remaining notes are on the crystal's structure and ground state.", "The crystal's relaxation moved far from the starting structure.", "The crystal's strongest bonds, judged by their lengths, formed chains before its relaxation, and now form a three-dimensional network."]}, "run_times": {"this_property": ["r²SCAN+rVV10 single point with electric field gradients (16 atoms, 96 k-points): 55 s on 4 vCPUs (Intel Xeon)."]}}